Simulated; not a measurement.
{"title": "A matched pair for the selective deposition of Mo: Mo(NtBu)₂(NMe₂)₂, with butanal as the inhibitor, on W(110) and on Si₃N₄", "precursor": "Mo(NtBu)₂(NMe₂)₂ [bis(tert-butylimido)bis(dimethylamido)molybdenum]", "inhibitor": "butanal", "co-reactant": "H₂ [hydrogen]", "series": ["Selective deposition: each precursor, after butanal, on two surfaces. The first is bare W(110), and the second is amorphous Si₃N₄ with 4.3 NH₂ and 4.3 NH per nm²", "Selective deposition: Mo(NtBu)₂(NMe₂)₂ [bis(tert-butylimido)bis(dimethylamido)molybdenum], after each inhibitor, on two surfaces. The first is bare W(110), and the second is amorphous Si₃N₄ with 4.3 NH₂ and 4.3 NH per nm²"], "method": "Plane-wave PAW DFT, on periodic slabs. Learned potentials quenched any glass and proposed the poses and paths, and r²SCAN+rVV10 refined the lowest, so it gives the structures, bond lengths and charges. The other functionals' energies are single points on those structures, with hybrids only where the slab has a gap. A lower pose or path may exist, and only a few sorts of first reaction were searched. On a layer those were up to three sorts at what is left of the surface, and one attack on the inhibitor.", "known_errors": "Such calculations failed our test of whether they predict a measured selectivity. A kinetic rule, which we fixed beforehand, turned their energies into a call of growth on one surface, on the other, or with no selectivity. It was right for 22 of 50 published cases (44%), where always saying “no selectivity” is right for 25. Of the 25 selective cases it got 6 and had 3 backwards, and it called 9 of the other 25 selective. Where all the functionals agreed it was right for 19 of 38. On 24 further cases it got 11, as does that same guess. This tests the slabs, the energies and that rule together, and says nothing of any one energy's accuracy. The simpler comparisons of rates that are given here weren't tested themselves, and neither they nor the methods' agreement should be read as a forecast of whether or where a film grows. Each surface is one small, ideal patch, which is taken to stay as it is. A rate is that of the most reactive site that was found, however scarce, so a face with few such sites can seem as reactive as one with many. Steps, grain boundaries, dirt, later reactions, the precursor's decomposition in the gas and the growth of nuclei are left out, so a ratio of first steps' rates isn't a film's selectivity. This method's transition states missed our check against measurements: r²SCAN+rVV10 put 18 of 19, mostly of small molecules on silicon and metals, lower against the gas than experiments do, and was off by 0.38 eV on average (76% of their mean size, or 3.7 decades in a rate at 250 °C), and rev-vdW-DF2 by 0.30 eV (59%). A second check judged r²SCAN+rVV10's mean errors by pass marks that we fixed beforehand. Its measurements are mostly of small molecules, and its desorptions mostly of weakly bound ones, near 200 K. The 55 free-energy barriers to desorption from metals were 22% off, mostly too high, which passes, but is no better than guessing one value for all (rev-vdW-DF2 was 30% off, mostly too low, and misses). Without Au and Ag r²SCAN+rVV10's error is 32%, which would miss. The 31 on bare oxides and graphite were 18% off, which passes (rev-vdW-DF2 was 29% off, and misses). The 20 prefactors of desorption were 1.5 decades off, mostly too high, which only just passes, but is no better than guessing one value for all. The 16 free-energy barriers to a first reaction on metals were 26% off, mostly too low, which misses (rev-vdW-DF2 was 26% off, mostly too low, and misses). The 14 free-energy barriers to a layer's decomposition on metals were 51% off, mostly too high, which misses, and is no better than guessing one value for all (rev-vdW-DF2 was 50% off, and misses). The worst was four times too high, in a perfect layer that left its fragments no free site, and 3 more layers gave no value. The 10 chances that a precursor reacts at a collision were 4.2 decades off, too high in 8, which misses, and is no better than guessing one value for all (rev-vdW-DF2 was 4.0 decades off, too high in 8, and misses). About half of those references are our estimates from the dose that saturates a face, whereas the calculation is for its best site. The 12 chances that H₂ or CH₄ reacts at a collision with a metal were 1.6 decades off, too high in 12, which passes (rev-vdW-DF2 was 1.0 decades off, too high in 10, and passes). The 43 full layers' densities were 27% off, which misses. On metals the outcome was right for 42 of 43 molecules that react on heating, and 18 of 27 that leave whole, which misses. Another 5 of its slowest cases hadn't ended. No rate was checked for a precursor of Mo, Ru or Hf, on a native oxide, or for any precursor on a layer. The Si₃N₄ slab isn't in its lowest form. The values here count from the slab as it was prepared, unless they say otherwise.", "definitions": "Energies are electronic ones, in eV, with no zero-point term. A binding energy, a top and a reaction energy count from the surface and the molecule apart, and are negative where they lie lower. A reaction's top is its highest saddle, or what stands in for one, and its products may lie higher still. Its barrier is that top above the whole molecule's bound state, as it's given. No barrier was searched between that state and the gas or a path's start, so the desorption barrier is taken as the binding's size. A reaction's values are those of the site where its path was followed, and its product may lie lower at another. A table of the fastest reaction's rates takes each method's own fastest at each temperature. But on a layer each reaction's way in from the gas was followed too, and gives the top where it's the harder step. A layer's loss counts from the intact layer, with any co-reactant apart. It's that of one of the better-held molecules, so a weaker one may go sooner, and the last ones later. A method that has no value for it is given r²SCAN+rVV10's in the fates. Those and the uptakes are a freshly dosed layer's, before any co-reactant. A star marks what is bound to the surface, and ·H a molecule or ligand that has taken up a hydrogen.", "rates": {"about": "Rates are by transition-state theory, from each named method's energies on r²SCAN+rVV10's structures, with a value for each temperature. The spread is the range of the methods' logarithms. rev-vdW-DF2 and optB88-vdW are close kin, so their agreement shows little. Gases are ideal, with their translation, rigid rotation, symmetry number and spin. Calculated vibrations are r²SCAN+rVV10's harmonic ones, of the whole molecule and of the surface's light atoms that it engages. A small imaginary one counts as real, and any under 50 cm⁻¹ is raised to that. Estimated vibrations come from a rule of ours, which turns a gas's rigid motions into soft vibrations and is fitted to calculated ones, so their prefactors are only typical ones. On 919 calculated states, most of them outside that fit, it misses the free energy's thermal part by 12% on average (about 13-fold in a rate at 280 °C), and by far more with bulky ligands, so it's shifted to match a like calculated state where there is one. For a bulky precursor that is bonded or reacting on an insulator's layer, that shift instead comes from fits of ours to how tightly its structure is held, made on about 4,000 calculated states. With each face left out in turn, they miss those states' thermal part by 5% on average (about threefold in a rate at 250 °C). They're less sure in the most crowded states, and at a top that is no saddle. On a conductor's layer the same fits are used, and are less sure, since they were made on insulators. They're corrected there by half of their mean miss on the clean face, for that precursor or else for others. Every site is taken to cover 0.2 nm², to match the calculated one, to ignore its neighbours and to trap each molecule that strikes it while it's empty. Desorption follows from that by detailed balance. “At once” marks a constant over kT/h, about 10¹³ s⁻¹, where this theory fails and no spread is given. A reaction's rate is how fast an unreacted site is converted for good, if that were its only reaction. A product can fall back until its by-product leaves, or until a further step uses it up, which is assumed to take a second. Only the time that a site spends unreacted is counted, so a rate can exceed that step's. A layer's group that leaves as a molecule counts as lost only once it's in the gas. An H atom that splits off an arriving molecule on a metal is assumed not to return. The rate includes the wait for a molecule, so it can't exceed the collisions, and methods that all reach that limit may still differ on the barrier. Tunnelling, other conformers and a weakly bound molecule's free gliding are left out, so the spread isn't the whole error. These are single steps on an ideal face, and not rates of growth.", "celsius": [150, 250, 350], "pressures_Pa": {"precursor": 10, "inhibitor": 100, "co-reactant": 100}}, "surfaces": {"W(110)": {"is": "bare W(110)", "work_function_eV": {"r²SCAN+rVV10": 4.99}}, "Si₃N₄": {"is": "amorphous Si₃N₄ with 4.3 NH₂ and 4.3 NH per nm²", "note": "This is one patch of 1.2 nm² of one glass, whose sites differ from each other and from other patches'. Its top has tetrahedra that share an edge, which may be unusually reactive.", "slab's_band_edges_from_the_vacuum_eV": {"r²SCAN+rVV10": {"highest_filled": -4.53, "lowest_empty": -0.76}, "HSE06-D3(BJ)": {"highest_filled": -5.15, "lowest_empty": -0.75}}}}, "precursor_on_the_clean_surfaces": {"W(110)": {"cell": "1.48 nm², 84 atoms before the gas, 3×3 k-points and 510 eV", "whole_molecule": {"held_by": "4 bonds between its N and the face's W and 4 bonds between its Mo and the face's W", "shortest_distances_Å": {"its N to the face's W": 1.96, "its Mo to the face's W": 2.66}, "its_most_stretched_bond": "Mo–N, by 19%", "bader_charge_of_the_bound_molecule_e": -1.73, "binding_energy_eV": {"r²SCAN+rVV10": -5.56, "rev-vdW-DF2": -4.83, "optB88-vdW": -4.79, "spread": "0.77 eV (14%)"}, "vibrations": "calculated", "desorption": {"log10_prefactor_per_second_at_250_C": 24.5, "log10_rate_constant_per_second": {"r²SCAN+rVV10": [-42.0, -29.3, -20.7], "rev-vdW-DF2": [-33.3, -22.2, -14.7], "optB88-vdW": [-32.8, -21.8, -14.4], "spread": [9.2, 7.5, 6.3]}}}, "fastest_reaction_by_r²SCAN+rVV10_at_250_C": {"equation": "Mo(NtBu)₂(NMe₂)₂ → C₁₂H₂₉MoN₄* + H*, by C–H scission", "doubts": ["Some of these results are doubtful; see the notes after them."], "sort": "scission of one of its C–H bonds", "lengths_at_its_top_Å": {"C–H, parting": 1.54}, "bader_charge_of_the_gas's_atoms_at_its_end_e": -2.61, "barrier_eV": {"r²SCAN+rVV10": 0.4, "rev-vdW-DF2": 0.39, "optB88-vdW": 0.47, "spread": "0.08 eV (20%)"}, "reaction_energy_eV": {"r²SCAN+rVV10": -6.6, "rev-vdW-DF2": -5.7, "optB88-vdW": -5.53, "spread": "1.07 eV (16%)"}, "vibrations": "calculated and estimated", "log10_prefactor_per_second_at_250_C": 13.1, "notes_on_the_results": {"doubts": ["Its reaction energy is that of a lower form of the product, to which no way was calculated."]}}, "log10_rate_of_the_fastest_reaction_per_site_per_second": {"r²SCAN+rVV10": [4.2, 4.1, 4.1], "rev-vdW-DF2": [4.2, 4.1, 4.1], "optB88-vdW": [4.2, 4.1, 4.1], "spread": [0.0, 0.0, 0.0]}, "other_reactions": [{"equation": "Mo(NtBu)₂(NMe₂)₂ → Mo(NtBu)₂(NMe₂)* + NMe₂*", "doubts": ["Some of these results are doubtful; see the notes after them."], "r²SCAN+rVV10": {"reaction_energy_eV": -6.08}, "notes_on_the_results": {"doubts": ["One of its bonds parts where no saddle was located, so its saddle is that of another stage.", "Its saddle is very loose, or another motion's."]}}, {"equation": "Mo(NtBu)₂(NMe₂)₂ → Mo(NtBu)(NMe₂)₂* + NtBu*", "doubts": ["Some of these results are doubtful; see the notes after them."], "r²SCAN+rVV10": {"reaction_energy_eV": -6.84}, "notes_on_the_results": {"doubts": ["One of its bonds parts where no saddle was located, so its saddle is that of another stage."]}}]}, "Si₃N₄": {"cell": "2.33 nm², 210 atoms before the gas, 1×1 k-points and 510 eV", "whole_molecule": {"held_by": "no bond or hydrogen bond, going by distances", "shortest_distances_Å": {"its Mo to the face's H": 3.03}, "bader_charge_of_the_bound_molecule_e": -0.01, "binding_energy_eV": {"r²SCAN+rVV10": -1.11, "rev-vdW-DF2": -0.93, "HSE06-D3(BJ)": -1.22, "ωB97M-V": -1.21}, "vibrations": "calculated", "desorption": {"log10_prefactor_per_second_at_250_C": 19.0, "log10_rate_constant_per_second": {"r²SCAN+rVV10": [7.0, 9.3, 10.9], "rev-vdW-DF2": [9.2, 11.1, 12.3], "optB88-vdW": [4.8, 7.5, 9.3], "HSE06-D3(BJ)": [5.7, 8.3, 10.0], "ωB97M-V": [5.8, 8.4, 10.0], "spread": [4.4, 3.6, 3.0]}}}, "fastest_reaction_by_r²SCAN+rVV10_at_250_C": {"equation": "N–H* + Mo(NtBu)₂(NMe₂)₂ → N–Mo(NtBu)₂(NMe₂)* + HNMe₂", "sort": "exchange of its NMe₂ with the face's N–H", "lengths_at_its_top_Å": {"N–H, parting": 1.27, "H–N, forming": 1.35, "Mo–N, forming": 2.37}, "barrier_eV": {"r²SCAN+rVV10": 0.69, "rev-vdW-DF2": 0.7, "optB88-vdW": 0.73, "HSE06-D3(BJ)": 0.72, "ωB97M-V": 0.79, "spread": "0.10 eV (14%)"}, "reaction_energy_with_the_by_product_in_the_gas_eV": {"r²SCAN+rVV10": -0.75, "rev-vdW-DF2": -0.62, "optB88-vdW": -0.9, "HSE06-D3(BJ)": -1.0, "ωB97M-V": -0.89, "spread": "0.38 eV (51%)"}, "desorption_barrier_of_the_by_product_eV": "The products lie under 0.1 eV higher apart than where the path ended, which may be a strained state.", "vibrations": "calculated", "log10_prefactor_per_second_at_250_C": 10.0}, "log10_rate_of_the_fastest_reaction_per_site_per_second": {"r²SCAN+rVV10": [-0.4, -1.9], "rev-vdW-DF2": [-2.8, -3.2, -3.5], "optB88-vdW": [1.2, 0.1, -0.8], "HSE06-D3(BJ)": [0.5, -0.6], "ωB97M-V": [-0.4, -1.9]}, "other_reactions": [{"equation": "Mo(NtBu)₂(NMe₂)₂ → MoC₁₂H₃₀N₄*, with new covalent bonds, with further changes of bonds", "doubts": ["Some of these results are doubtful; see the notes after them."], "r²SCAN+rVV10": {"reaction_energy_eV": -1.83}, "notes_on_the_results": {"doubts": ["Bonds other than its own changed too, and the energies include that.", "Its reaction energy is that of a lower form of the product, to which no way was calculated."]}}, {"equation": "N–H* + Mo(NtBu)₂(NMe₂)₂ → N–Mo(NtBu)(NHtBu)(NMe₂)₂*", "r²SCAN+rVV10": {"reaction_energy_eV": -0.72}, "notes_on_the_results": {"doubts": ["At 250 °C its product mostly falls back.", "A path with a saddle 0.32 eV lower was passed over, for its poorer product or its other stages."]}}]}}, "inhibitor_on_the_clean_surfaces": {"W(110)": {"cell": "1.13 nm², 64 atoms before the gas, 3×3 k-points and 540 eV", "whole_molecule": {"held_by": "2 bonds between its O and the face's W and 4 bonds between its C and the face's W", "shortest_distances_Å": {"its O to the face's W": 2.07, "its C to the face's W": 2.24}, "its_most_stretched_bond": "C–O, by 20%", "bader_charge_of_the_bound_molecule_e": -1.05, "binding_energy_eV": {"r²SCAN+rVV10": -2.76, "rev-vdW-DF2": -2.35, "optB88-vdW": -2.26, "spread": "0.50 eV (18%)"}, "vibrations": "calculated", "desorption": {"log10_prefactor_per_second_at_250_C": 18.8, "log10_rate_constant_per_second": {"r²SCAN+rVV10": [-13.9, -7.7, -3.4], "rev-vdW-DF2": [-9.1, -3.8, -0.2], "optB88-vdW": [-8.0, -2.9, 0.6], "spread": [5.9, 4.8, 4.0]}}}, "fastest_reaction_by_r²SCAN+rVV10_at_250_C": {"equation": "butanal → C₄H₇O* + H*, by C–H scission", "doubts": ["Some of these results are doubtful; see the notes after them."], "sort": "scission of one of its C–H bonds", "lengths_at_its_top_Å": {"C–H, parting": 1.56}, "bader_charge_of_the_gas's_atoms_at_its_end_e": -1.64, "barrier_eV": {"r²SCAN+rVV10": 0.34, "rev-vdW-DF2": 0.33}, "vibrations": "calculated", "log10_prefactor_per_second_at_250_C": 13.2, "notes_on_the_results": {"doubts": ["By r²SCAN+rVV10 at 250 °C its H could return within a second, so its rate holds only if that H is carried off.", "Its reaction energy is that of a lower form of the product, to which no way was calculated."]}}, "log10_rate_of_the_fastest_reaction_per_site_per_second": {"r²SCAN+rVV10": [5.5, 5.4, 5.4], "rev-vdW-DF2": [5.5, 5.4, 5.4], "optB88-vdW": [5.5, 5.4, 5.4], "spread": [0.0, 0.0, 0.0]}}, "Si₃N₄": {"cell": "1.16 nm², 105 atoms before the gas, 1×1 k-points and 540 eV", "whole_molecule": {"held_by": "1 hydrogen bond between its O and the face's H", "shortest_distances_Å": {"its O to the face's H": 2.05}, "bader_charge_of_the_bound_molecule_e": -0.04, "binding_energy_eV": {"r²SCAN+rVV10": -0.71, "rev-vdW-DF2": -0.63, "optB88-vdW": -0.8, "HSE06-D3(BJ)": -0.74, "ωB97M-V": -0.75, "spread": "0.17 eV (24%)"}, "vibrations": "calculated", "desorption": {"log10_prefactor_per_second_at_250_C": 17.0, "log10_rate_constant_per_second": {"r²SCAN+rVV10": [9.8, 11.2, 12.1], "rev-vdW-DF2": [10.9, 12.0, 12.8], "optB88-vdW": [8.8, 10.4, 11.4], "HSE06-D3(BJ)": [9.5, 11.0, 11.9], "ωB97M-V": [9.4, 10.9, 11.8], "spread": [2.1, 1.6, 1.4]}}}, "fastest_reaction_by_r²SCAN+rVV10_at_250_C": {"equation": "butanal → C₄H₈O*, with new covalent bonds", "sort": "a reaction in which the face's Si–N bond parts", "lengths_at_its_top_Å": {"Si–N, parting": 1.89, "O–Si, forming": 2.53, "C–N, forming": 1.55}, "bader_charge_of_the_gas's_atoms_at_its_end_e": -0.49, "barrier_eV": {"r²SCAN+rVV10": 0.79, "rev-vdW-DF2": 0.74, "optB88-vdW": 0.89, "HSE06-D3(BJ)": 0.79, "ωB97M-V": 0.89, "spread": "0.15 eV (19%)"}, "vibrations": "calculated", "log10_prefactor_per_second_at_250_C": 11.2}, "log10_rate_of_the_fastest_reaction_per_site_per_second": {"r²SCAN+rVV10": [-2.8, -2.4, -2.2], "rev-vdW-DF2": [-3.2, -2.7, -3.0], "optB88-vdW": [-2.9, -2.5, -2.5], "HSE06-D3(BJ)": [-2.5, -2.1, -2.0], "ωB97M-V": [-3.5, -2.9, -2.6], "spread": [1.0, 0.8, 1.0]}, "other_reactions": [{"equation": "N–H* + butanal → N–(butanal·H)* (one of its paths)", "doubts": ["Some of these results are doubtful; see the notes after them."], "notes_on_the_results": {"doubts": ["At 250 °C its product mostly falls back.", "A neighbouring proton served, and at the path's end its group hasn't got the reacting group's own in return.", "Its reaction energy is that of a lower form of the product, to which no way was calculated."]}}, {"equation": "N–H* + butanal → N–(butanal·H)* (one of its paths)", "doubts": ["Some of these results are doubtful; see the notes after them."], "notes_on_the_results": {"doubts": ["Its reaction energy is that of a lower form of the product, to which no way was calculated."]}}, {"equation": "NH₂* + butanal → N=C₄H₈* + H₂O"}]}}, "inhibitor_layers": {"W(110)": {"form": "a layer of C₄H₇O from butanal, held by O–W and C–W bonds (butanal → C₄H₇O* + ½ H₂)", "height_Å": 5.2, "bonds_to_the_face": {"C–W": {"mean_Å": 2.38}, "O–W": {"for_each_molecule": 1.5, "mean_Å": 2.09}}, "share_of_the_face_hidden_from_above": 0.92, "widest_opening_from_above_Å": 1.2, "widest_opening_with_one_missing_Å": 2.7, "energy_of_adding_the_first_eV": {"r²SCAN+rVV10": -2.32, "rev-vdW-DF2": -2.05, "optB88-vdW": -1.98, "spread": "0.34 eV (15%)"}, "loss_by_H₂": {"equation": "C₄H₇O* + H₂ → butanal + H*", "doubts": ["Some of these results are doubtful; see the notes after them."], "top_eV": {"r²SCAN+rVV10": 1.06, "rev-vdW-DF2": 1.09, "optB88-vdW": 1.08, "spread": "0.03 eV (3%)"}, "reaction_energy_with_the_by_product_in_the_gas_eV": {"r²SCAN+rVV10": 1.38, "rev-vdW-DF2": 1.34, "optB88-vdW": 1.43, "spread": "0.09 eV (7%)"}, "the_same_with_the_product_settled_to_a_lower_form_which_the_rates_do_not_use_eV": {"r²SCAN+rVV10": 1.15, "rev-vdW-DF2": 1.12, "optB88-vdW": 1.2, "spread": "0.08 eV (7%)"}, "vibrations": "calculated", "notes_on_the_results": {"doubts": ["Its saddle is very loose, or another motion's.", "The layer is crowded, in that its weakest molecule gains 0.4 eV less than a lone one in r²SCAN+rVV10. Any one molecule's loss can relieve that, so a fast loss may only thin the layer."]}}}, "Si₃N₄": {"doubts": ["Some of these results are doubtful; see the notes after them."], "height_Å": 5.4, "bonds_to_the_face": {"C–N": {"mean_Å": 1.43}, "O–Si": {"mean_Å": 1.67}}, "face's_protons_left_in_the_cell": {"N–H": 15}, "energy_of_adding_the_first_eV": {"r²SCAN+rVV10": -1.64, "rev-vdW-DF2": -1.47, "optB88-vdW": -1.55, "HSE06-D3(BJ)": -1.67, "ωB97M-V": -1.63, "spread": "0.20 eV (12%)"}, "notes_on_the_results": {"doubts": ["By r²SCAN+rVV10 this form wouldn't be taken up in 100 s at 100 Pa and then stay for a second, between 100 and 300 °C, so the layer may not form.", "The layer that we call full hides 18% of the face, not counting the face's own groups, and has an opening 9.6 Å wide. One more molecule can be added, and only our criterion on its energy stops the layer there."]}}}, "precursor_on_a_full_layer": {"W(110)": {"cell": "1.48 nm², with 156 atoms in the slab and its layer, 2×2 k-points and a cutoff of 540 eV", "not_searched": ["The clean face's reaction Mo(NtBu)₂(NMe₂)₂ → C₁₂H₂₉MoN₄* + H*, by C–H scission wasn't searched here."], "whole_molecule": {"held_by": "no bond or hydrogen bond, going by distances", "shortest_distances_Å": {"its H to an inhibitor's H": 2.11}, "height_of_its_Mo_above_the_undisturbed_layer's_highest_heavy_atom_Å": 3.0, "bader_charge_of_the_bound_molecule_e": 0.03, "binding_energy_eV": {"r²SCAN+rVV10": -0.73, "rev-vdW-DF2": -0.56, "optB88-vdW": -0.98, "spread": "0.42 eV (58%)"}, "vibrations": "estimated", "desorption": {"log10_rate_constant_per_second": {"r²SCAN+rVV10": [12.3, "at once", "at once"], "rev-vdW-DF2": ["at once", "at once", "at once"], "optB88-vdW": [9.3, 11.3, 12.7]}}}, "fastest_reaction_by_r²SCAN+rVV10_at_250_C": {"equation": "[C₄H₇O]* + Mo(NtBu)₂(NMe₂)₂ → NMe₂* + [C₄H₇O]Mo(NtBu)₂(NMe₂)*, where the inhibitor's group is in square brackets", "doubts": ["Its way in between the inhibitors wasn't followed all the way from the gas, and may have a higher point."], "sort": "an attack at the O that anchors the inhibitor, with a ligand going to the face's W", "lengths_at_its_top_Å": {"Mo–N, parting": 2.55, "Mo–O, forming": 2.12}, "barrier_eV": {"r²SCAN+rVV10": 3.58, "rev-vdW-DF2": 3.91, "optB88-vdW": 4.01, "spread": "0.43 eV (12%)"}, "top_eV": {"r²SCAN+rVV10": 2.85, "rev-vdW-DF2": 3.35, "optB88-vdW": 3.03, "spread": "0.50 eV (18%)"}, "reaction_energy_eV": {"r²SCAN+rVV10": 1.39, "rev-vdW-DF2": 1.85, "optB88-vdW": 1.5, "spread": "0.46 eV (33%)"}, "vibrations": "estimated", "log10_prefactor_per_second_at_250_C": 7.2}, "log10_rate_of_the_fastest_reaction_per_site_per_second": {"r²SCAN+rVV10": [-42.1, -35.7, -31.4], "rev-vdW-DF2": [-48.0, -40.5, -35.4], "optB88-vdW": [-44.2, -37.4, -32.8], "spread": [5.9, 4.8, 4.0]}}, "Si₃N₄": {"note": "These take the layer as given, though r²SCAN+rVV10 doesn't show it to stay at 150 or 250 or 350 °C.", "cell": "1.16 nm², with 118 atoms in the slab and its layer, 1×1 k-points and a cutoff of 540 eV", "doubts": ["Some of these results are doubtful; see the notes after them."], "not_searched": ["The clean face's reaction N–H* + Mo(NtBu)₂(NMe₂)₂ → N–Mo(NtBu)(NHtBu)(NMe₂)₂* wasn't searched here.", "The clean face's reaction Mo(NtBu)₂(NMe₂)₂ → MoC₁₂H₃₀N₄*, with new covalent bonds, with further changes of bonds wasn't searched here."], "whole_molecule": {"held_by": "no bond or hydrogen bond, going by distances", "shortest_distances_Å": {"its H to the face's H": 2.05}, "height_of_its_Mo_above_the_undisturbed_layer's_highest_heavy_atom_Å": -0.9, "bader_charge_of_the_bound_molecule_e": 0.0, "binding_energy_eV": {"r²SCAN+rVV10": -1.23, "rev-vdW-DF2": -1.09, "optB88-vdW": -1.61, "HSE06-D3(BJ)": -1.33, "ωB97M-V": -1.4, "spread": "0.52 eV (42%)"}, "vibrations": "estimated", "desorption": {"log10_prefactor_per_second_at_250_C": 19.7, "log10_rate_constant_per_second": {"r²SCAN+rVV10": [6.3, 8.9, 10.6], "rev-vdW-DF2": [8.0, 10.3, 11.8], "optB88-vdW": [1.8, 5.3, 7.6], "HSE06-D3(BJ)": [5.2, 8.0, 9.8], "ωB97M-V": [4.4, 7.3, 9.3], "spread": [6.2, 5.0, 4.2]}}}, "fastest_reaction_by_r²SCAN+rVV10_at_250_C": {"equation": "N–H* + Mo(NtBu)₂(NMe₂)₂ → N–Mo(NtBu)₂(NMe₂)* + HNMe₂", "sort": "exchange of its NMe₂ with the face's N–H", "lengths_at_its_top_Å": {"H–N, forming": 1.26, "Mo–N, forming": 2.46}, "barrier_eV": {"rev-vdW-DF2": 0.88, "optB88-vdW": 0.94, "HSE06-D3(BJ)": 0.85, "ωB97M-V": 1.03}, "top_eV": {"rev-vdW-DF2": -0.21, "optB88-vdW": -0.67, "HSE06-D3(BJ)": -0.48, "ωB97M-V": -0.37}, "reaction_energy_with_the_by_product_in_the_gas_eV": {"r²SCAN+rVV10": -0.68, "rev-vdW-DF2": -0.56, "optB88-vdW": -0.95, "HSE06-D3(BJ)": -0.93}, "desorption_barrier_of_the_by_product_eV": {"r²SCAN+rVV10": 0.45, "rev-vdW-DF2": 0.34, "optB88-vdW": 0.5, "HSE06-D3(BJ)": 0.34, "ωB97M-V": 0.47, "spread": "0.16 eV (36%)"}, "vibrations": "calculated and estimated", "log10_prefactor_per_second_at_250_C": 11.4}, "log10_rate_of_the_fastest_reaction_per_site_per_second": {"r²SCAN+rVV10": [0.1, -0.8], "rev-vdW-DF2": [-1.7, -2.3, -2.6], "optB88-vdW": [1.5, 2.2, 1.2], "HSE06-D3(BJ)": [1.5, 0.4, -0.4], "ωB97M-V": [0.0, -0.7]}, "notes_on_the_results": {"doubts": ["The bound precursor comes within 2.6 Å of its periodic image, so its energy includes that contact."]}}}, "precursor_on_a_layer_with_one_molecule_missing": {"W(110)": {"cell": "1.48 nm², with 144 atoms in the slab and its layer, 2×2 k-points and a cutoff of 540 eV", "not_searched": ["The clean face's reaction Mo(NtBu)₂(NMe₂)₂ → C₁₂H₂₉MoN₄* + H*, by C–H scission wasn't searched here."], "whole_molecule": {"held_by": "no bond or hydrogen bond, going by distances", "shortest_distances_Å": {"its H to the face's W": 2.32}, "height_of_its_Mo_above_the_undisturbed_layer's_highest_heavy_atom_Å": 1.5, "bader_charge_of_the_bound_molecule_e": 0.05, "binding_energy_eV": {"r²SCAN+rVV10": -1.1, "rev-vdW-DF2": -0.88, "optB88-vdW": -1.27, "spread": "0.39 eV (35%)"}, "vibrations": "estimated", "desorption": {"log10_prefactor_per_second_at_250_C": 19.7, "log10_rate_constant_per_second": {"r²SCAN+rVV10": [8.0, 10.2, 11.7], "rev-vdW-DF2": [10.6, 12.3, "at once"], "optB88-vdW": [5.9, 8.5, 10.3], "spread": [4.7, 3.8, null]}}}, "fastest_reaction_by_r²SCAN+rVV10_at_250_C": {"equation": "[C₄H₇O]* + Mo(NtBu)₂(NMe₂)₂ → NMe₂* + [C₄H₇O]Mo(NtBu)₂(NMe₂)*, where the inhibitor's group is in square brackets", "doubts": ["Some of these results are doubtful; see the notes after them."], "sort": "an attack at the O that anchors the inhibitor, with a ligand going to the face's W", "lengths_at_its_top_Å": {"Mo–N, parting": 3.2, "Mo–O, forming": 3.81}, "barrier_eV": {"r²SCAN+rVV10": 2.0, "rev-vdW-DF2": 2.12, "optB88-vdW": 2.22, "spread": "0.22 eV (11%)"}, "top_eV": {"r²SCAN+rVV10": 0.91, "rev-vdW-DF2": 1.25, "optB88-vdW": 0.95, "spread": "0.34 eV (37%)"}, "vibrations": "estimated", "log10_prefactor_per_second_at_250_C": 10.7, "notes_on_the_results": {"doubts": ["Its saddle wasn't followed down to the reactants and the products.", "The single point of the reaction's top lies 0.12 eV below the run that made its structure, so the two are probably in different electronic states."]}}, "log10_rate_of_the_fastest_reaction_per_site_per_second": {"r²SCAN+rVV10": [-15.3, -13.7, -13.7], "rev-vdW-DF2": [-19.3, -17.0, -16.9], "optB88-vdW": [-14.3, -13.0, -13.3], "spread": [5.0, 4.0, 3.6]}, "other_reactions": [{"equation": "Mo(NtBu)₂(NMe₂)₂ → Mo(NtBu)₂(NMe₂)* + NMe₂*", "doubts": ["Some of these results are doubtful; see the notes after them."], "notes_on_the_results": {"doubts": ["The search moved inhibitors by up to 2.4 Å across the face, and the energies include that. No barrier to those moves was calculated, so the layer may block more than this shows."]}}, {"equation": "Mo(NtBu)₂(NMe₂)₂ → Mo(NtBu)(NMe₂)₂* + NtBu*", "doubts": ["Some of these results are doubtful; see the notes after them."], "notes_on_the_results": {"doubts": ["Its saddle wasn't followed down to the reactants and the products.", "Its product is a neutral MoC₈H₂₁N₃ with no bond to the face or the layer, which could desorb. That wasn't calculated, so its rate isn't that of anything's staying, and leaves out any escape before that product falls back.", "The single point of the reaction's top lies 0.20 eV below the run that made its structure, so the two are probably in different electronic states."]}}]}, "Si₃N₄": "The cell holds one molecule, so this is the clean surface."}, "comparison": {"about": "These are calculated steps on ideal slabs, and no forecast of whether or where a film grows, even where the methods agree. A rule that we built on such steps called 22 of 50 published cases of selective deposition rightly (44%), where always saying “no selectivity” gets 25. What follows comes from the same states as the rates above. The precursor's uptake is how often an empty site gains it for at least a second. Where the bound molecule stays that long, every collision is assumed to count, less any that a calculated saddle before that state turns back. Otherwise it's the collisions times the chance of its likeliest reaction that leaves its central atom there. It has a range where a product can fall back or carry that atom off, or where the whole molecule, if it ignored its neighbours, would fill most sites but leaves within a second, as the further step that uses that state up takes a second or no time. Where r²SCAN+rVV10 has a by-product leave within that second, its calculated exit is the further step, and gives no range. By our own criterion the inhibitor stays where a lone molecule takes the layer's form within 100 s at 100 Pa, and then can't return to the gas within a second. A form that loses an H to a metal, or an acidic one to a bare metallic nitride's N or a metal's adsorbed O (whose hop to the metal is assumed), stays instead unless it's over 0.2 eV uphill in free energy, with that H adsorbed or gone as H₂ at 0.1 Pa, and always where we lack the H's energy. The layer is then taken to be complete, unless heat removes one of its molecules, or takes one over the top of a scission on a metal (other than a β hydrogen's), within a second, which may only thin it, and the precursor then has no rate. Nor has it where a form that wouldn't last crosses such a top, or loses one of two fragments other than H, sooner than it returns to the gas. Otherwise, where no form stays the surface is taken to be clean, though a few molecules may still break there, and where only another form does, whose layer wasn't calculated, the precursor has no rate. A layer is full by our own cut-off on what a further molecule gains, and a missing molecule's site is as it was before the inhibitor came. Further bonds, cross-links and reactions of a molecule's leftover ligands are left out, and only a few sorts of loss were searched. A form that has given off a by-product is assumed not to return, though on a hydroxylated oxide it might, by taking a neighbouring OH's proton.", "the_inhibitor's_fate": {"W(110)": {"note": "These leave out its decomposition, which has no calculated rate.", "r²SCAN+rVV10": ["stays unless it decomposes", "stays unless it decomposes", "stays unless it decomposes"], "rev-vdW-DF2": ["stays unless it decomposes", "stays unless it decomposes", "stays unless it decomposes"], "optB88-vdW": ["stays unless it decomposes", "stays unless it decomposes", "stays unless it decomposes"]}, "Si₃N₄": {"note": "These leave out its decomposition, which has no calculated rate.", "r²SCAN+rVV10": ["reacts too slowly to stay", "reacts too slowly to stay", "reacts too slowly to stay"], "rev-vdW-DF2": ["reacts too slowly to stay", "reacts too slowly to stay", "doesn't stay"], "optB88-vdW": ["reacts too slowly to stay", "reacts too slowly to stay", "doesn't stay"], "HSE06-D3(BJ)": ["reacts too slowly to stay", "reacts too slowly to stay", "stays"], "ωB97M-V": ["reacts too slowly to stay", "reacts too slowly to stay", "reacts too slowly to stay"]}}, "log10_of_the_precursor's_uptake_on_W(110)_over_that_on_Si₃N₄": {"without the inhibitor": {"r²SCAN+rVV10": [4.6, 5.5, 6.0], "rev-vdW-DF2": [6.9, 7.3, 7.6], "optB88-vdW": [2.8, 4.0, 4.8], "spread": [4.1, 3.3, 2.8]}}, "at_250_C": {"the inhibitor": "By r²SCAN+rVV10, on W(110) the inhibitor stays unless it decomposes, and on Si₃N₄ it reacts too slowly to stay. On W(110) no rate is given for the layer's loss by heat. On Si₃N₄ the inhibitor would react in about 10^2.4 s, so a longer dose or a slightly lower barrier would leave some of it.", "without the inhibitor": "By r²SCAN+rVV10, on W(110) the precursor binds by 5.6 eV and stays, and is assumed to be taken up at every collision, which is an upper limit, as any barrier on its way in is left out. On Si₃N₄ the precursor is taken up by reacting (N–H* + Mo(NtBu)₂(NMe₂)₂ → N–Mo(NtBu)₂(NMe₂)* + HNMe₂), at about 10^-1 s⁻¹. Its calculated uptake is at least tenfold faster on W(110) by all 3 methods. It's over 1 s⁻¹ on both by optB88-vdW."}}, "run_times": {"about": "Measured hours of all the calculations that this pair draws on, most of which other records share. A card is a GPU.", "programs": ["dft", "dft", "PET-MAD-S 1.6.0", "dft-python", "simple-dftd3 1.7"], "r²SCAN+rVV10": {"core_hours": 2996.12, "card_hours": 0.47}, "rev-vdW-DF2": {"core_hours": 221.71}, "optB88-vdW": {"core_hours": 239.98}, "HSE06-D3(BJ)": {"core_hours": 14.04, "card_hours": 0.17}, "ωB97M-V": {"core_hours": 61.38, "card_hours": 0.45}, "searches, and other runs": {"core_hours": 773.09, "card_hours": 0.34}}}